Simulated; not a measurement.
{"material": "Pm-3m TbHg(100) on P4/mmm NbRu(111)", "family": "joints between two conductors", "design": {"substrate": "NbRu", "film": "TbHg", "fit": 1}, "method": "One abrupt interface between two stoichiometric slabs in vacuum, at 0 K, with the film strained to the substrate. Indices are on the axes of each space group's standard setting. Each crystal was relaxed beforehand in r²SCAN+rVV10 in VASP. The learned potential PET-MAD ranked its faces and endings, and with D3 chose the arrangement, and but for magnetic metals and some other magnets set the film's thinning and inner displacements and each slab's far face, which DFT holds as they are. r²SCAN+rVV10 in our DFT code (PAW, 480 eV, dipole correction) relaxed up to 6 Å on each side of the interface, and the same atoms of each slab alone, for up to three pairs of endings. The values are those of the pair with the highest work of separation less the cost of its two cuts, which is the potential's less what the bare slabs gain in DFT.", "check_against_measurements": {"summary": "The works were compared with published values for 30 pairs. The 6 pairs of solid elements, whose values rest on estimated surface energies, were 0.27 J/m² off (root mean square), but the 24 of a metal on a carbide, nitride or boride, mostly measured as liquid drops and then raised by 28% (the median by which the solid metals' calculated surface energies exceed their liquids' measured surface tensions), were 1.3 J/m² too high on average, and their differences hardly beat predicting none (1.15 against 1.26 J/m²). The work functions of 41 faces, nearly all of elements, were 0.31 eV off, and 0.11 eV too low on average. Works between other compounds, and the distance, are unchecked. About a fifth of the library was added after this comparison: most of its magnets, ordered alloys and semimetals, every crystal of over 24 atoms, and those with Pr, Nd or a noble gas.", "properties": {"work of separation": {"bar": "missed, with an error in a change of 1.18 J/m², against a bar of 0.45 and 1.44 for predicting no change", "least_change_taken_as_resolved": "1.45 J/m²"}, "contact potential": {"bar": "missed, with an error in a change of 0.41 eV, against a bar of 0.30 and 0.82 for predicting no change", "least_change_taken_as_resolved": "0.45 eV"}}}, "known_limit": "Where our DFT code holds a lanthanide's 4f shell in the core, it uses pslibrary's PAW files with an added f projector. That projector was set by agreement with VASP, so a repeat in VASP isn't wholly independent.", "warnings": ["The 4f electrons of Tb are held in the core, as for a trivalent atom, by pslibrary's PAW files with an added f projector that was set by agreement with VASP.", "Nothing tests how far the two crystals would react in time, or whether this interface could be grown. Other faces, endings or oxygen contents can give very different values."], "substrate": {"formula": "NbRu", "space_group": "P4/mmm", "lattice_lengths_A": [3.039, 3.039, 3.399], "face": "(111)", "cells_in_the_ending": 1, "outer_planes_before_relaxing": "Ru, Nb at 0.9 Å, Ru at 1.8 Å, Nb at 2.7 Å", "on_the_relaxed_bare_face": "each element's outermost atom lies at a depth of 0.0 Å for Ru and 0.5 Å for Nb", "bare_work_function_eV": 4.4}, "film": {"formula": "TbHg", "space_group": "Pm-3m", "lattice_lengths_A": [3.695, 3.695, 3.695], "face": "(100)", "cells_in_the_ending": 1, "outer_planes_before_relaxing": "Tb, Hg at 1.8 Å", "on_the_relaxed_bare_face": "each element's outermost atom lies at a depth of 0.0 Å for Tb and 1.5 Å for Hg", "note": "The lattice lengths are the unstrained crystal's, and the bare levels the strained film's.", "bare_work_function_eV": 3.35}, "fit": "5 cells of TbHg(100) on 4 of NbRu(111), with [02-1] along [11-2], in 69.1 Å² and 96 atoms; the film is strained by +4.0% and −2.7% in the plane and −0.5% along its normal", "values": {"work_of_separation_J_per_m2": 4.25, "shortest_distance_across_A": 2.65, "contact_potential_eV": -1.05}, "standard_errors": {}, "definitions": {"work_of_separation_J_per_m2": "The energy to part the interface into two relaxed slabs, with the film still strained.", "shortest_distance_across_A": "The shortest distance between an atom of the substrate and one of the film.", "contact_potential_eV": "The film's work function less the substrate's, on the bare faces that join."}, "search": ["the learned potential PET-MAD, with D3's dispersion, relaxed 32 placings of 4 pairs of endings, and has a work of separation of 4.24 J/m² for this one", "NbRu ends, before relaxing and in one cell of its face, in Ru, Nb at 0.9 Å, Ru at 1.8 Å, Nb at 2.7 Å", "TbHg ends, before relaxing and in one cell of its face, in Tb, Hg at 1.8 Å", "the potential has no spin, and was given Y in place of Tb"], "other_endings": ["in the same DFT with TbHg ending in Hg, Tb at 1.8 Å, which ranks 0.81 J/m² behind: contact potential −0.03 eV and work of separation 3.47 J/m², with a bare work function of 4.37 eV for TbHg and Hg–Ru nearest across (its joined cell's furthest atom, of Hg, moved 0.78 Å)", "in the same DFT with NbRu ending in Nb, Ru at 0.9 Å, Nb at 1.8 Å, Ru at 2.7 Å, which ranks 1.23 J/m² behind: contact potential +0.07 eV and work of separation 3.09 J/m², with a bare work function of 3.27 eV for NbRu and Tb–Ru nearest across (its joined cell's furthest atom, of Ru, moved 1.09 Å)"], "bonding": "shortest distance across 2.65 Å (Tb–Ru, the film's atom first); contacts within 1.17 times their covalent radii and 0.7 Å of both atoms' shortest: Tb–Ru 21.7 per nm² at 2.65–3.42 Å, Tb–Nb 14.5 per nm² at 3.09–3.45 Å, Hg–Ru 1.4 per nm² at 3.18 Å", "structure": {"cell_A": [[0.0, 8.042, 0.0], [-8.595, 0.0, 0.0], [0.0, 0.0, 40.32]], "symbols": "Nb Ru Nb Ru Nb Ru Nb Ru Nb Ru Nb Ru Nb Ru Nb Ru Nb Ru Nb Ru Nb Ru Nb Ru Nb Ru Nb Ru Nb Ru Nb Ru Nb Ru Nb Ru Nb Ru Nb Ru Nb Ru Nb Ru Nb Ru Nb Ru Nb Ru Nb Ru Nb Ru Nb Ru Hg Tb Hg Tb Hg Tb Hg Tb Hg Tb Hg Tb Hg Tb Hg Tb Hg Tb Hg Tb Hg Tb Hg Tb Hg Tb Hg Tb Hg Tb Hg Tb Hg Tb Hg Tb Hg Tb Hg Tb", "substrate_atoms": 56, "positions_from_the_learned_potential_A": [[-2.14, 0.49, 7.2], [-2.14, 5.82, 8.01], [-4.29, 7.16, 8.64], [-4.29, 4.48, 9.69], [-2.15, 5.86, 10.63], [-4.3, 7.19, 11.45], [-4.3, 4.59, 12.45], [-2.15, 6.03, 13.36], [-4.29, 7.41, 14.18], [-4.29, 4.8, 15.23], [-2.15, 6.11, 16.09], [-4.3, 7.4, 16.9], [-4.32, 4.72, 18.02], [-2.14, 6.06, 18.69], [-8.58, 4.51, 7.2], [-8.59, 1.8, 8.01], [-2.14, 3.14, 8.64], [-2.14, 0.46, 9.69], [-8.59, 1.84, 10.63], [-2.15, 3.17, 11.45], [-2.15, 0.57, 12.45], [-0.0, 2.01, 13.36], [-2.14, 3.41, 14.18], [-2.16, 0.77, 15.22], [-8.59, 2.11, 16.04], [-2.17, 3.45, 16.9], [-2.18, 0.73, 17.93], [-0.0, 2.15, 18.58], [-6.44, 0.49, 7.2], [-6.44, 5.82, 8.01], [-8.59, 7.16, 8.64], [-8.59, 4.48, 9.69], [-6.44, 5.86, 10.63], [-8.59, 7.19, 11.45], [-0.0, 4.59, 12.45], [-6.45, 6.03, 13.36], [-0.01, 7.42, 14.19], [-0.01, 4.8, 15.24], [-6.46, 6.08, 16.05], [-0.02, 7.46, 16.92], [-0.01, 4.73, 18.02], [-6.5, 6.05, 18.58], [-4.29, 4.51, 7.2], [-4.29, 1.8, 8.01], [-6.44, 3.14, 8.64], [-6.44, 0.46, 9.69], [-4.29, 1.84, 10.63], [-6.44, 3.17, 11.45], [-6.45, 0.57, 12.45], [-4.3, 2.01, 13.36], [-6.45, 3.4, 14.18], [-6.45, 0.73, 15.21], [-4.31, 2.1, 16.02], [-6.43, 3.43, 16.89], [-6.48, 0.64, 17.93], [-4.28, 1.96, 18.52], [-1.53, 6.11, 33.12], [-4.1, 6.92, 31.48], [-1.52, 6.12, 29.62], [-4.1, 6.92, 27.78], [-1.52, 6.12, 25.94], [-4.14, 6.95, 24.14], [-2.01, 6.1, 21.95], [-4.36, 7.31, 20.13], [-6.68, 7.72, 33.12], [-0.66, 0.48, 31.48], [-6.68, 7.73, 29.62], [-0.66, 0.49, 27.78], [-6.68, 7.73, 25.94], [-0.74, 0.33, 24.03], [-6.65, 7.84, 22.41], [-0.29, 0.07, 20.26], [-8.4, 2.9, 33.12], [-2.38, 3.7, 31.48], [-8.4, 2.9, 29.62], [-2.38, 3.7, 27.78], [-8.4, 2.9, 25.94], [-2.31, 3.74, 24.05], [-8.49, 2.69, 22.35], [-2.26, 3.35, 20.15], [-4.97, 4.5, 33.12], [-7.54, 5.31, 31.48], [-4.96, 4.51, 29.62], [-7.54, 5.31, 27.78], [-4.96, 4.51, 25.94], [-7.51, 5.29, 24.19], [-4.8, 4.62, 22.28], [-7.75, 5.3, 20.98], [-3.25, 1.29, 33.12], [-5.82, 2.09, 31.48], [-3.24, 1.3, 29.62], [-5.82, 2.1, 27.78], [-3.24, 1.29, 25.94], [-5.78, 2.19, 24.05], [-3.26, 1.28, 22.33], [-6.11, 2.72, 20.23]], "relaxed_positions_A": [[-2.14, 0.49, 7.2], [-2.14, 5.82, 8.01], [-4.29, 7.16, 8.64], [-4.29, 4.48, 9.69], [-2.15, 5.86, 10.63], [-4.3, 7.19, 11.45], [-4.3, 4.59, 12.45], [-2.15, 6.03, 13.36], [-4.21, 7.52, 14.23], [-4.28, 4.95, 15.24], [-2.16, 6.3, 16.1], [-4.29, 7.62, 16.94], [-4.3, 4.9, 18.05], [-2.14, 6.27, 18.68], [-8.58, 4.51, 7.2], [-8.59, 1.8, 8.01], [-2.14, 3.14, 8.64], [-2.14, 0.46, 9.69], [-8.59, 1.84, 10.63], [-2.15, 3.17, 11.45], [-2.15, 0.57, 12.45], [0.0, 2.01, 13.36], [-2.11, 3.52, 14.27], [-2.14, 1.03, 15.28], [-8.54, 2.33, 16.02], [-2.16, 3.67, 16.96], [-2.16, 0.92, 17.92], [0.01, 2.33, 18.55], [-6.44, 0.49, 7.2], [-6.44, 5.82, 8.01], [-8.59, 7.16, 8.64], [-8.59, 4.48, 9.69], [-6.44, 5.86, 10.63], [-8.59, 7.19, 11.45], [0.0, 4.59, 12.45], [-6.45, 6.03, 13.36], [-0.09, 7.54, 14.25], [-0.01, 5.05, 15.29], [-6.42, 6.26, 16.08], [-0.02, 7.68, 16.94], [-0.0, 4.94, 18.02], [-6.5, 6.3, 18.6], [-4.29, 4.51, 7.2], [-4.29, 1.8, 8.01], [-6.44, 3.14, 8.64], [-6.44, 0.46, 9.69], [-4.29, 1.84, 10.63], [-6.44, 3.17, 11.45], [-6.45, 0.57, 12.45], [-4.3, 2.01, 13.36], [-6.48, 3.5, 14.25], [-6.45, 0.75, 15.12], [-4.35, 2.29, 16.01], [-6.43, 3.69, 16.97], [-6.47, 0.85, 17.89], [-4.28, 2.19, 18.51], [-1.51, 6.28, 33.06], [-4.08, 7.09, 31.42], [-1.5, 6.29, 29.56], [-4.08, 7.09, 27.71], [-1.5, 6.29, 25.88], [-4.13, 7.11, 24.1], [-2.04, 6.3, 21.87], [-4.38, 7.55, 20.15], [-6.66, 7.89, 33.06], [-0.64, 0.65, 31.42], [-6.66, 7.9, 29.56], [-0.64, 0.66, 27.71], [-6.66, 7.9, 25.88], [-0.74, 0.49, 24.01], [-6.64, 8.05, 22.45], [-0.23, 0.17, 20.21], [-8.38, 3.07, 33.06], [-2.36, 3.87, 31.42], [-8.38, 3.07, 29.56], [-2.36, 3.88, 27.71], [-8.38, 3.07, 25.88], [-2.26, 3.92, 24.03], [-8.49, 2.79, 22.29], [-2.22, 3.55, 20.16], [-4.94, 4.68, 33.06], [-7.52, 5.48, 31.42], [-4.94, 4.68, 29.56], [-7.52, 5.48, 27.71], [-4.94, 4.68, 25.88], [-7.52, 5.48, 24.18], [-4.71, 4.78, 22.18], [-7.67, 5.49, 21.06], [-3.23, 1.46, 33.06], [-5.8, 2.26, 31.42], [-3.22, 1.47, 29.56], [-5.8, 2.27, 27.71], [-3.22, 1.46, 25.88], [-5.74, 2.38, 24.02], [-3.19, 1.48, 22.35], [-6.15, 2.9, 20.23]], "largest_force_eV_per_A": 0.068}, "run_times": ["structure search with the learned potential PET-MAD and D3 (96 atoms): 297 s on 16 vCPUs (AMD EPYC).", "r²SCAN+rVV10 relaxation of a slab in our DFT code, 6 runs (40 to 96 atoms): 74 to 456 s each on 16 vCPUs (AMD EPYC, Intel Xeon).", "r²SCAN+rVV10 single point of a slab in our DFT code, 5 runs (56 to 96 atoms): 51 to 296 s each on 16 vCPUs (AMD EPYC).", "r²SCAN+rVV10 single point of a slab in our DFT code, 2 runs (40 atoms): 106 to 196 s each on 16 vCPUs (AMD EPYC).", "r²SCAN+rVV10 relaxation of a slab in our DFT code (40 atoms): 71 s on 16 vCPUs (AMD EPYC)."]}